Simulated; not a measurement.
{"formula": "Nb2MoO8", "space_group": "P1", "property": "relaxed structure and formation energy", "method": {"name": "r²SCAN", "program": "dft", "known_error": "On oxides and halides in our tests, it missed measured formation enthalpies by 0.07 eV per atom and volumes by 1% on average. Its competing phases and elements may have used any of our builds. Put on one zero, their energies agreed within 0.13 meV per atom in nine of ten, but about one magnetic run in fifty ended in another state."}, "notes": ["A learned potential took the relaxation's first steps, and DFT finished it. No distortion of lower symmetry was looked for, except any that an order of spins or orbitals brings, so the crystal may be unstable against one.", "The hull is built from a list of measured and predicted phases of these elements, in the same method. Most of those were relaxed by a learned potential and then loosely by DFT, which in a few left the potential's cell as it was.", "In our tests the cohesive energies of 22 transition metals missed by 0.4 eV per atom on average, and a compound carries its elements' errors in proportion.", "A label such as Nb1 counts that element's sites, in the structure's order.", "The formation energy is relative to bcc Nb, bcc Mo and O₂ molecules.", "The gap in r²SCAN is typically 20 to 30% too narrow, by our tests."], "structure": {"cell": {"a": 3.855, "b": 3.982, "c": 10.274, "alpha": 89.59, "beta": 79.19, "gamma": 89.85}, "sites": [["Nb", "1a", 0, 0, 0], ["Nb", "1a", 0.3686, 0.1323, 0.2625], ["Mo", "1a", 0.2764, 0.1532, 0.6317], ["O", "1a", 0.1059, 0.0658, 0.8135], ["O", "1a", 0.238, 0.5828, 0.6315], ["O", "1a", 0.2877, 0.0742, 0.4492], ["O", "1a", 0.3681, 0.5784, 0.2603], ["O", "1a", 0.4761, 0.0607, 0.0486], ["O", "1a", 0.7226, 0.0939, 0.6315], ["O", "1a", 0.8936, 0.072, 0.2135], ["O", "1a", 0.9983, 0.5542, 0.0014]], "relaxed_in": "r²SCAN", "before_relaxation": {"source": "a calculated one from the Alexandria database", "space_group": "P1", "cell": {"a": 3.896, "b": 4.049, "c": 10.467, "alpha": 89.57, "beta": 79.28, "gamma": 89.79}, "sites": [["Nb", "1a", 0, 0, 0], ["Nb", "1a", 0.3684, 0.133, 0.263], ["Mo", "1a", 0.2651, 0.1466, 0.6319], ["O", "1a", 0.1053, 0.0656, 0.8144], ["O", "1a", 0.2311, 0.5781, 0.6318], ["O", "1a", 0.2877, 0.0746, 0.4488], ["O", "1a", 0.3668, 0.5785, 0.2621], ["O", "1a", 0.4753, 0.0612, 0.0497], ["O", "1a", 0.7181, 0.0889, 0.6317], ["O", "1a", 0.8937, 0.0723, 0.2129], ["O", "1a", 0.9984, 0.5548, 0.0002]]}}, "values": {"formation_energy_eV_per_atom": -2.585, "energy_above_hull_meV_per_atom": 14, "cohesive_energy_eV_per_atom": 6.33, "band_gap_eV": 2.33, "gap_is_direct": false, "least_direct_gap_eV": 2.82, "density_g_per_cm3": 4.39, "volume_Å3_per_atom": 14.08, "magnetic_order": "none", "dimensions_of_bonding": 3, "is_polar": true, "nearest_neighbours_Å": {"Mo–O": 1.72, "Nb–O": 1.78}, "neighbours": {"Nb1 and Nb2": "6 O at 1.78 to 2.21 Å [NbO₆ octahedron, uneven bonds, angles 75 to 105°]", "Mo": "6 O (4 at 1.72 to 1.90 and 2 at 2.15 to 2.28 Å) [MoO₆ octahedron, uneven bonds, angles 79 to 103°]", "O1 and O3": "1 Mo at 1.89 to 1.90 Å and 1 Nb at 1.90 Å (Mo–O–Nb 162 to 172°)", "O2 and O6": "2 Mo (1 at 1.72 to 1.74 and 1 at 2.15 to 2.28 Å) (166 to 171° apart)", "O4 and O8": "2 Nb (1 at 1.78 and 1 at 2.21 Å) (179° apart)", "O5 and O7": "3 Nb at 2.00 to 2.18 Å"}, "shortest_distances_of_other_pairs_Å": {"Nb–Nb": 3.32, "Nb–Mo": 3.74, "Mo–Mo": 3.85}, "lowest_mixture_of_other_formulas": [{"formula": "Nb12MoO33", "space_group": "P1", "share_of_atoms": 0.697, "formation_energy_eV_per_atom": -2.829, "structure_is_by_analogy": true}, {"formula": "MoO3", "space_group": "P2_1/c", "share_of_atoms": 0.303, "formation_energy_eV_per_atom": -2.069, "structure_is_from": "the Materials Project"}], "energy_above_that_mixture_meV_per_atom": 14}, "notes_on_the_results": {"notes": ["Through its 6 O, each Nb shares edges with 2 Nb, and corners with 4 Nb (Nb–O–Nb 148 to 179°) and 1 Mo. Through its 6 O, Mo shares corners with 2 Nb and 4 Mo (Mo–O–Mo 166 to 171°).", "The MoO₃ in the mixture lies 28 meV per atom below a measured form, which is in space group Pnma (COD 9014987).", "Learned potentials relaxed some other structures of this formula and put them higher, and DFT didn't calculate them. The nearest is in space group C2/c, and is estimated to lie about 200 meV per atom higher.", "The relaxed crystal is itself among the listed phases, one from Alexandria.", "No moments survive from a start with parallel spins.", "The band gap is indirect, from the zone-boundary point k = (0.5, 0.5, 0) to the zone-boundary point k = (0, 0, 0.5). The least direct gap lies at the zone-boundary point k = (0, 0.5, 0.5). Here k is in the reciprocal axes of the conventional cell."]}, "run_times": {"relaxation_and_ground_state": ["The learned potential PET-MAD, first guess at the structure, which DFT may not use (11 atoms): 13 s on 4 vCPUs (AMD EPYC).", "r²SCAN single point (11 atoms, 60 k-points, spin-polarised): 19 s on 4 vCPUs (Intel Xeon 6975P-C).", "r²SCAN single point (11 atoms, 240 k-points): 6 s on 16 vCPUs (AMD EPYC).", "r²SCAN relaxation (11 atoms, 60 k-points, 8 steps): 24 s on 4 vCPUs (Intel Xeon Platinum 8488C).", "r²SCAN single point with band energies (11 atoms, 60 k-points, bands at 240 k-points): 12 s on 16 vCPUs (AMD EPYC).", "r²SCAN single point with band energies, 2 runs (11 atoms, 60 k-points): 10 s (bands at 15 k-points) and 13 s (bands at 51 k-points) on 4 vCPUs (AMD EPYC).", "Together these used 10 vCPU-minutes."]}}